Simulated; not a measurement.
{"formula": "Mn4Pd5Au", "space_group": "C2/m", "property": "electric field gradients and quadrupole couplings", "method": {"name": "r²SCAN", "program": "our DFT code", "known_error": "These runs use our DFT code's usual PAW data, as the ground state did."}, "notes": ["The gradients are for atoms at rest. Vzz is the tensor's principal value of largest size. A coupling is the size of eQVzz/h, for the isotope's tabulated quadrupole moment Q (Stone, IAEA, INDC(NDS)-0833, 2021). A site's number counts its element's sites in the structure's order.", "Spin–orbit coupling is left out, which can move the gradients at and beside Au. In our tests it moved some heavy elements' by next to nothing, and Bi's in Bi₂Se₃ by over half.", "The gradients are those of the magnetic state, whose order, uneven filling of the orbitals or slight distortion can give a site a gradient or an asymmetry that the structure's symmetry forbids. Where it makes a site's atoms differ, the largest is given. An NQR line leaves out the hyperfine field of that order, which would split it.", "The remaining notes are on the crystal's structure and ground state.", "r²SCAN can give a metal moments that are too large, or that the real one lacks, and can choose the wrong order.", "r²SCAN's large moments on Mn made several metals' volumes over 5% too large in our tests."], "caution": "Some of these results are doubtful; see the notes after them.", "values": {"sites": {"Mn1": {"Vzz_1e21_V_per_m2": 1.79, "asymmetry": 0.74, "isotope": "55Mn", "quadrupole_coupling_size_MHz": 14.3, "highest_NQR_line_MHz": 3.95}, "Mn2": {"Vzz_1e21_V_per_m2": 0.82, "asymmetry": 0.84, "isotope": "55Mn", "quadrupole_coupling_size_MHz": 6.51, "highest_NQR_line_MHz": 1.77}, "Pd1": {"Vzz_1e21_V_per_m2": -4.37, "asymmetry": 0.42, "isotope": "105Pd", "quadrupole_coupling_size_MHz": 69.7, "highest_NQR_line_MHz": 20.3}, "Pd2": {"Vzz_1e21_V_per_m2": 4.81, "asymmetry": 0.53, "isotope": "105Pd", "quadrupole_coupling_size_MHz": 76.7, "highest_NQR_line_MHz": 21.9}, "Pd3": {"Vzz_1e21_V_per_m2": -2.94, "asymmetry": 0.83, "isotope": "105Pd", "quadrupole_coupling_size_MHz": 46.9, "highest_NQR_line_MHz": 12.7}, "Au": {"Vzz_1e21_V_per_m2": 12.6, "asymmetry": 0.91, "Vzz_axis": "at 70° to its shortest bond (to Pd)", "isotope": "197Au", "quadrupole_coupling_size_MHz": 166, "highest_NQR_line_MHz": 93.8}}}, "structure": {"cell": {"a": 14.159, "b": 4.009, "c": 5.479, "beta": 104.45}, "sites": [["Mn", "4i", 0.2013, 0, 0.6095], ["Mn", "4i", 0.4022, 0, 0.1732], ["Pd", "2a", 0, 0, 0], ["Pd", "4i", 0.2046, 0, 0.1124], ["Pd", "4i", 0.3938, 0, 0.6749], ["Au", "2c", 0, 0, 0.5]], "relaxed_in": "r²SCAN", "starting_structure": "a calculated one from the Alexandria database"}, "ground_state": {"method": "r²SCAN", "program": "our DFT code", "energy_above_hull_meV_per_atom": 15, "magnetic_order": "antiferromagnetic"}, "notes_on_the_results": {"notes": ["By Löwdin's projections in our DFT code, Au's d orbitals hold 9.69 electrons, and dxy + dx²−y² − (dxz + dyz)/2 − dz² is +0.01, with z along the axis of Vzz. These counts move charge from anions to cations, so they compare only between sites with like neighbours, and to about 0.03 electron. A positive imbalance makes Vzz more positive, but uneven p orbitals, which aren't counted, often outweigh it.", "The gradient at Pd1, Pd2 and Pd3 is what is left of large parts that cancel. In our repeats of gradients over 0.3 × 10²¹ V/m² that passed our other checks, our DFT code's and VASP's sizes differed by over a quarter at 3 of 36 sites of Pd.", "The gradient at Au is less sure than the known error says. Those of linear gold(I) were 11 to 38% too small, and those of square-planar gold(III) up to 1.9 mm/s off, most of all where the measured one is near zero.", "At Mn1, Mn2, Pd1, Pd2 and Pd3, a coarser mesh of k-points may change the gradient by up to a quarter, or by 0.04 × 10²¹ V/m² where it is small.", "Where the asymmetry is near 1, Vzz's sign and axis say little."]}, "run_times": {"this_property": ["Our DFT code, r²SCAN single point with electric field gradients (20 atoms, 640 k-points, spin-polarised): 4.1 min on 16 vCPUs (Intel Xeon).", "Our DFT code, r²SCAN single point with electric field gradients on a coarser k-mesh as a check (20 atoms, 288 k-points, spin-polarised): 96 s on 16 vCPUs (Intel Xeon).", "Our DFT code, r²SCAN single point (20 atoms, 288 k-points, spin-polarised): 84 s on 16 vCPUs (AMD EPYC).", "Together these used 1.9 vCPU-hours."]}}